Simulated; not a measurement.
{"fragment": "AlCpCl2", "formula": "AlC5H5Cl2", "abbreviations": {"Cp": "cyclopentadienyl, C5H5"}, "face": "Ni₂Al₃(10-11)", "about": "Part of a network of reactions for the thermal atomic layer deposition of Ni2Al3 on itself. The slab was cut from the crystal at rev-vdW-DF2's lattice (a = 4.023, c = 4.895 Å), and is 8.5 Å thick, with its lowest 56% of atoms held and Al outermost. In rev-vdW-DF2 it had the lowest surface energy of 27 endings of 9 low-index faces that aren't polar, each in its smallest cell, at chemical potentials midway between those of the film's equilibria with its two neighbouring solids. In rev-vdW-DF2's tests of this slab with Cl, CO and an adatom, a finer k-mesh than the energies' moved an energy of adsorption by up to 0.01 eV (0.9%), a wider cell (where the site was the same) by 0.01 eV (0.9%), and more held layers by 0.04 eV (2.9%), where the percentages are of those energies' mean size.", "method": "Plane-wave PAW DFT. rev-vdW-DF2 made the structures and vibrations, from starts that learned potentials proposed, and r²SCAN+rVV10, optB88-vdW and RPBE are single points on those structures. optB88-vdW is close kin to rev-vdW-DF2, so their agreement shows little, and RPBE has no dispersion, so it binds large fragments too weakly. A star marks what is adsorbed. Each fragment is alone in its cell on a clean face, where a film that grows is crowded and rough. Energies are electronic, with no zero-point energy unless they say so. The slab is Al60Ni30, with its lowest 50 atoms held, in a cell of 1.21 nm² by 27.5 Å, with a dipole correction. Its k-mesh is 2×2 shifted for structures and 3×3 for energies, which are extrapolated from a Gaussian smearing of 0.2 eV. Each energy had a search for lower electronic states. rev-vdW-DF2's also tested for a magnet, and the other methods have spin only where it found one. Free molecules and solids were relaxed in rev-vdW-DF2 too, in cells and meshes of their own, and each method has one cutoff for them and the slab. Atoms count as bonded within 1.22 times the sum of their covalent radii plus 0.1 Å, and hollows of different stacking aren't told apart. Wavenumbers are with the slab held still, so by the reduced mass the stretch of a bond to one of its atoms is too low, by up to about half where that atom is much the lighter.", "search": "The learned potential PET-MAD relaxed 112 starts, which were made by docking it at random sites. It then tried 96 changes to the lowest. Another learned potential relaxed 144 more starts. DFT relaxed 5 of the proposed structures.", "known_errors": ["Against 9 binding energies of H, O and small molecules on Ru, Rh and Ir, derived from measurements, the mean absolute error was 0.33 eV (29% of the mean size) in rev-vdW-DF2, 0.49 (43%) in r²SCAN+rVV10, 0.33 (29%) in optB88-vdW and 0.29 (25%) in RPBE. In rev-vdW-DF2, all of them were too strong. RPBE's error is mostly that of NH₃ and two alkanes, which it binds too weakly or not at all. In rev-vdW-DF2, 7 differences between them of over 0.2 eV (0.61 on average) were 25% off, and 100% had the right sign. So rev-vdW-DF2 missed our pass mark (0.2 eV and 25%, with differences under 50% off and 85% right in sign). Trends between faces are barely tested. No measured case had a halogen, a precursor or a large ligand, or was on Mo or a compound.", "In all 26 whole reactions that were checked against tabulated enthalpies (of metal halides, carbonyls and RuO₄), all four methods put the way from the gaseous precursor to the film too far uphill, by a mean 1.6 to 1.9 eV a molecule (47% to 57% of the mean size). Their spread doesn't show this error, and how it's shared among the steps is unknown.", "A random 75 early fragments were searched again, about three times as hard and from another seed. In rev-vdW-DF2 that found a state over 0.1 eV lower (3% of a mean formation energy) in 6 of them, by at most 0.8 eV. The larger ones among them had had about 50 to 65 starts on PET-MAD, where later ones have 112."], "first_starts_that_became_something_else_on_PET-MAD": {"AlCpCl* + Cl*": 18, "Al(Cp)* + 2 Cl*": 2, "Al(CHCHCHCHCH)Cl2*": 1}, "adsorption_energy_eV": {"reaction": "AlCpCl2(g) → AlCpCl2*", "rev-vdW-DF2": -2.46, "r²SCAN+rVV10": -2.45, "optB88-vdW": -2.59, "RPBE": -1.46, "range": "1.13 eV, 50% of their mean size (0.14 eV without RPBE)", "signs": "agree"}, "formation_energy_eV": {"reaction": "Al(solid) + 5 CH4(g) + 2 HCl(g) → AlCpCl2* + 8.5 H2(g)", "rev-vdW-DF2": 1.19, "r²SCAN+rVV10": 1.77, "optB88-vdW": 0.83, "RPBE": 2.97, "range": "2.14 eV, 127% of their mean size (0.94 eV without RPBE)", "signs": "agree"}, "desorption": {"about": "Whole, by detailed balance with an ideal gas, assuming that every collision sticks with no barrier, on 15 sites a nm². It may react sooner. The adsorbate's atoms vibrate harmonically on a rigid slab, with imaginary modes and those under 50 cm⁻¹ raised to that, which understates the entropy of what is loosely bound.", "°C": [200, 300, 400], "rev-vdW-DF2_zero_point_change_on_adsorbing_eV": -0.02, "free_energy_of_adsorption_at_10_Pa_eV": {"rev-vdW-DF2": [-1.2, -0.94, -0.69], "r²SCAN+rVV10": [-1.18, -0.93, -0.68], "optB88-vdW": [-1.32, -1.07, -0.82], "RPBE": [-0.19, 0.06, 0.31]}, "log10_rate_constant_per_s": {"rev-vdW-DF2": [-8.9, -4.5, -1.5], "r²SCAN+rVV10": [-8.8, -4.4, -1.4], "optB88-vdW": [-10.3, -5.6, -2.4], "RPBE": [1.8, 4.3, 6.1], "range": [12.1, 9.9, 8.5], "range_without_RPBE": [1.5, 1.2, 1.0]}}, "in_rev-vdW-DF2": {"bonded": "Al to 1 Al; Cl to 1 Al (×2)", "bonds_to_the_slab_Å": {"Al1–Al(s)": [2.54], "Cl12–Al(s)": [2.31], "Cl13–Al(s)": [2.32]}, "own_bonds_Å": {"Al1–C2": 2.31, "Al1–C4": 2.12, "C2–C4": 1.44, "Al1–C6": 2.29, "C4–C6": 1.44, "Al1–C8": 2.54, "C6–C8": 1.41, "C2–C10": 1.41, "C8–C10": 1.42, "Al1–Cl12": 2.57, "Al1–Cl13": 2.56}, "bader_charge_e": -1.41, "bader_charges_e": {"Al1": 1.12, "C2": -0.2, "C4": -0.35, "C6": -0.21, "C8": -0.12, "C10": -0.11, "Cl12": -0.88, "Cl13": -0.88}, "work_function_eV": {"clean": 3.87, "with_it": 3.97}, "largest_move_of_a_slab_atom_Å": 0.31, "wavenumbers_cm-1": "40 41 44 62 64 103 108 128 138 147 183 196 233 245 457 590 596 759 768 797 832 837 864 877 996 999 1052 1054 1115 1243 1336 1351 1418 1431 3114 3126 3133 3145 3153", "poses_and_their_eV_above_it_on_the_structures_mesh": [["Al to 1 Al; Cl to 1 Al (×2)", 0.0], ["Al to 1 Al; Cl to 1 Al (×2)", 0.1], ["Al to 2 Al; C to 1 Al (×2); Cl to 1 Al (×2)", 0.17], ["Al to 4 Al; C to 1 Al (×2); Cl to 1 Al (×2)", 0.21], ["Al to 4 Al and 1 Ni; C to 1 Al (×4); Cl to 1 Al (×2)", 0.42]], "structure_Å": "Al1 0.00 0.00 2.59; C2 1.58 0.35 4.24; H3 2.38 -0.39 4.33; C4 0.23 0.17 4.69; H5 -0.15 -0.67 5.27; C6 -0.49 1.37 4.36; H7 -1.54 1.55 4.57; C8 0.41 2.25 3.71; H9 0.15 3.22 3.29; C10 1.68 1.62 3.64; H11 2.56 2.03 3.15; Cl12 0.74 -2.45 2.49; Cl13 -2.50 -0.54 2.49; Al(s) 0.20 0.33 0.09; Al(s) 0.71 -2.66 0.18; Al(s) -2.67 -0.64 0.18"}, "run_times": ["a search for a fragment's poses with the learned potential PET-MAD (103 atoms): 1,437 s on 16 vCPUs (Intel Xeon).", "relaxations with a learned potential, and not DFT (103 atoms): 33 s on one shared H100.", "rev-vdW-DF2 relaxation of a slab, 6 runs (90 to 103 atoms): 31 to 454 s each on 16 vCPUs (AMD EPYC, Intel Xeon).", "rev-vdW-DF2 single point on a slab, with a search for lower electronic states, 3 runs (90 to 103 atoms): 22 to 587 s each on 16 vCPUs (AMD EPYC, Intel Xeon).", "r²SCAN+rVV10 single point on a slab, with a search for lower electronic states, 2 runs (90 to 103 atoms): 209 to 545 s each on 16 vCPUs (Intel Xeon).", "optB88-vdW single point on a slab, with a search for lower electronic states, 2 runs (90 to 103 atoms): 110 to 123 s each on 16 vCPUs (Intel Xeon).", "RPBE single point on a slab, with a search for lower electronic states, 2 runs (90 to 103 atoms): 61 to 205 s each on 16 vCPUs (Intel Xeon).", "rev-vdW-DF2 force constants of an adsorbate by finite differences in the DFT code, 3 runs (103 atoms): 491 to 1,479 s each on 16 vCPUs (Intel Xeon)."]}